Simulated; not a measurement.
{"formula": "Ag2TeF6", "space_group": "P4_2/mnm", "property": "effective masses", "method": {"name": "r²SCAN without spin–orbit coupling or phonons, as the bare bands' conductivity masses, averaged over each edge's carriers at 300 K", "program": "The DFT code and BoltzTraP2 26.3.1", "known_error": "In our tests against HSE06 with spin–orbit coupling, r²SCAN's mean masses were 8% off for the electrons of 12 semiconductors and 13% off for the holes of nine, which were mostly too light."}, "notes": ["A carrier's mass is the harmonic mean over directions.", "The distance to the next band is the least at one k-point, among the states within 0.1 eV of the edge.", "Spin–orbit coupling on its heavy atoms can change the masses markedly.", "Spin–orbit coupling splits a degenerate valence top, and can make the holes' density-of-states mass lighter.", "Values are capped at 50 mₑ. A heavier mass is only rough, and the interpolation's noise can make it far too light.", "The remaining notes are on the crystal's structure and ground state.", "r²SCAN puts Cu's and Ag's filled d levels too high, so such a compound's gap is typically 1 to 2 eV too narrow, and can close."], "structure": {"cell": {"a": 5.33, "c": 10.876}, "sites": [["Ag", "4e", 0, 0, 0.3356], ["Te", "2a", 0, 0, 0], ["F", "4f", 0.2758, 0.2758, 0], ["F", "8j", 0.3163, 0.3163, 0.3567]], "relaxed_in": "r²SCAN", "starting_structure": "a calculated one from the Open Quantum Materials Database"}, "values": {"electron_mass_mₑ": 1.6, "electron_masses_by_direction_mₑ": {"in the ab plane": 1.1, "along c": 15}, "electron_density_of_states_mass_mₑ": 5.2, "effective_density_of_conduction_states_at_300_K_per_cm3": 3e+20, "conduction_bottom_at": "R", "distance_to_the_next_conduction_band_eV": 0.0, "hole_mass_mₑ": 2.4, "hole_masses_by_direction_mₑ": {"in the ab plane": 1.6, "along c": "over 50"}, "hole_density_of_states_mass_mₑ": 5.6, "effective_density_of_valence_states_at_300_K_per_cm3": 3.3e+20, "valence_top_at": "A", "distance_to_the_next_valence_band_eV": 0.0}, "ground_state": {"method": "r²SCAN", "program": "dft", "energy_above_hull_meV_per_atom": 91, "magnetic_order": "none"}, "notes_on_the_results": {"notes": ["Two bands meet at the conduction bottom.", "Holes, whose edge lies at A: 1.63 mₑ in the ab plane and 110 along c, with a harmonic mean of 2.43. Their density-of-states mass, with all bands and valleys, is 5.60 mₑ. Two bands meet at the edge."]}, "run_times": {"this_property": ["r²SCAN single point with band energies (18 atoms, 36 k-points, bands at 30 k-points): 14 s on 4 vCPUs (AMD EPYC).", "r²SCAN single point with band energies, 4 runs (18 atoms, 36 k-points): from 15 s (bands at 169 k-points) to 18 s (bands at 320 k-points) on 16 vCPUs (AMD EPYC), summing to 68 s.", "BoltzTraP2, band interpolation and Boltzmann transport (18 atoms, 5 bands, 404 irreducible k-points): 5 s on 4 vCPUs (AMD EPYC).", "Together these used 19 vCPU-minutes."]}}